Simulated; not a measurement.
{"formula": "Ti6InSn", "space_group": "Amm2", "property": "plasma frequency and Fermi velocity", "method": {"name": "r²SCAN", "program": "The DFT code and BoltzTraP2 26.3.1", "known_error": "In our tests on 28 metals, its plasma frequencies missed the measured ones by 13% in the median and were mostly too high, most of all in the magnets Fe and FeSn, at 1.7 and 2.6 times the measured."}, "notes": ["BoltzTraP2 interpolated the bands from 2156 irreducible k-points. The sums over the Fermi surface are at 300 K, without spin–orbit coupling. The plasma frequency is Drude's, unscreened. All electrons are taken to have one mean free path λ, which isn't calculated. Correlations that make electrons heavier are left out.", "These are the figures of the magnetic order that is given, and can change much with that order."], "caution": "The crystal's structure or ground state is in some doubt; see the notes after the results.", "structure": {"cell": {"a": 4.752, "b": 6.121, "c": 9.967}, "sites": [["Ti", "2a", 0, 0, 0], ["Ti", "2b", 0.5, 0, 0.2843], ["Ti", "4d", 0, 0.2406, 0.7331], ["Ti", "4e", 0.5, 0.2417, 0.5541], ["In", "2a", 0, 0, 0.4751], ["Sn", "2b", 0.5, 0, 0.8107]], "relaxed_in": "r²SCAN", "starting_structure": "a calculated one from the Open Quantum Materials Database"}, "values": {"plasma_frequency_eV": 2.05, "rms_fermi_velocity_1e5_m_per_s": 1.79, "resistivity_times_mean_free_path_1e-16_ohm_m2": 22.8, "lowest_plasma_frequency_eV": 1.55, "highest_plasma_frequency_eV": 2.5, "resistivity_times_mean_free_path_along_best_axis_1e-16_ohm_m2": 15.3, "resistivity_times_mean_free_path_along_worst_axis_1e-16_ohm_m2": 41.3}, "ground_state": {"method": "r²SCAN", "program": "dft", "energy_above_hull_meV_per_atom": 7, "magnetic_order": "antiferromagnetic"}, "notes_on_the_results": {"notes": ["The plasma frequency is 2.50 eV along b, 1.99 along a and 1.55 along c, with a root mean square of 2.05. On their own k-mesh, these sums have 0.91 states per eV and atom at the Fermi level.", "The resistivity times λ is 15.3 × 10⁻¹⁶ Ω m² along b, 24.0 along a and 41.3 along c, with a harmonic mean of 22.8.", "The remaining notes are on the crystal's structure and ground state.", "The crystal's relaxation began in space group P-6m2 with 8 atoms in the primitive cell, and didn't keep that symmetry.", "Only some starts reach its moments, and DFT often gives such a metal moments that the real one lacks, so this one's may not be real."]}, "run_times": {"this_property": ["r²SCAN single point with band energies, 13 runs (16 atoms, 550 k-points, spin-polarised): from 1.8 min (bands at 60 k-points) to 6.2 min (bands at 332 k-points) on 16 vCPUs (AMD EPYC), summing to 41 min.", "BoltzTraP2, band interpolation and Boltzmann transport, 5 runs (16 atoms): from 5 s (24 bands, 135 irreducible k-points) to 41 s (24 bands, 2,156 irreducible k-points) on 4 vCPUs (AMD EPYC), summing to 72 s.", "Together these used 11 vCPU-hours."]}}